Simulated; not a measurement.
{"material": "amorphous TiO₂", "defect": "S in place of Ti", "method": "These results are calculated by density functional theory, in the hybrid HSE06 unless a key names another functional. The film is modelled by 6 periodic cells, with no surface, which were chosen from 8 for a low energy and a wide gap. First the learned potential PET-MAD-S 1.6 quenched them from the melt at about 50 K/ps, with springs to keep hot anions from pairing. r²SCAN then aged each by keeping whichever of over 100 local disturbances lowered it, and r²SCAN+rVV10 relaxed it to zero stress. Plain r²SCAN then relaxed its atoms once more. Each site is a random Ti atom of a cell. The film only relaxes about the defect, and isn't melted or annealed with it, so an impurity that was there during growth may be bonded otherwise. Our plane-wave PAW DFT code relaxed each charge at fixed volume and spin, first in r²SCAN (500 eV) from distorted starts and from the neighbouring charges' structures, and then in HSE06 (450 eV) from the best of those, at Γ. Spin–orbit coupling and zero-point motion are left out. Charged cells have Kumagai and Oba's correction, and vertical levels that of Gake et al., both in our own code, with the film's dielectric constants from perturbation theory in r²SCAN, at Γ in one to three of its cells.", "known_error": "In our tests, mostly on vacancies, H and main-group guests in oxides and nitrides, a site's thermodynamic level in HSE06 moved by 0.05 eV in VASP at the same structures (root mean square), by 0.2 in a cell four times as large, and by 0.2 with 60% more starts, which moved a mean of six sites by 0.1. Most hardly moved, and a few by 1 eV or more. Those starts moved HSE06's vertical levels by 0.4 eV, and formation energies in both HSE06 and r²SCAN by 0.2, apart from two sites in Si₃N₄. Where we compared them, HSE06's gaps of such cells lay from about 1.5 eV under measured ones (SiO₂ and AlN) to about 1 over (Nb₂O₅), so whether a level near an edge is in a real film's gap isn't settled.", "check_against_measurements": "In HSE06, eleven vertical levels in amorphous oxides were 0.9 eV from measured absorption, photoemission and detrapping energies (root mean square), which misses our bar of 0.6, though an absorption also has the attraction that these leave out. The error in a change was 1.2 eV, against 2.1 for predicting none. HSE06's thermodynamic levels in two silicate glasses failed against redox potentials in melts: under 80% of pairs were in order, and changes were worse than predicting none. A melt compensates each charge and these cells don't, and the errors follow the defect's charge, by about 1 eV for each unit.", "definitions": "A level is the Fermi level at which two relaxed charges are equal in energy, whatever barrier lies between them. A vertical level keeps the atoms of its first charge, and has no attraction between electron and hole. Each method's edges are its own highest filled and lowest empty levels of the same cell with nothing added. They can be tail states, and they and the film's own traps can lie on the miscoordinated atoms that a fast quench leaves. U is the level at which a charge gains an electron less that at which it loses one. It is given only at sites where every carrier is on or beside the defect, and the spin on the S changes in both steps with no bond between anions made or broken, so its mean needn't be the difference of the mean levels. A carrier counts as spread if under about half of it lies in a sphere of 15 atoms' volume. So small a cell can't hold a shallow, hydrogen-like state. A state with no unpaired electron is spin-restricted. Each method has its own state of each charge, which is the lowest that it found, except that one with a spread carrier has to be 0.7 eV lower to count, and one with a carrier trapped elsewhere 0.5 eV. Charges that weren't tried can be lower, as the film itself can trap further carriers. A bond is any contact within 0.45 Å of the covalent radii's sum that no third atom bridges at over 80°. Formation energies have the Fermi level at the method's own valence edge, and exchange atoms with orthorhombic S₈ and ω-Ti. They leave out what the glass itself gained, where undoing the defect shows a gain. If the S held all the change, its formal valence would be the charge plus 4. An atom's spin or share is that in its Voronoi cell.", "charges_tried": ["+2", "+1", "0", "−1"], "site": "6 of 6", "place_angstrom": [2.17, 0.76, 5.47], "bonds_of_the_Ti_that_was_there_in_r2scan": "O at 1.73, O at 1.95, O at 2.04, O at 2.08, O at 2.16, O at 2.24, O at 2.63 Å", "the_host_cells_atoms_by_number_of_bonds_in_r2scan": {"O": {"2": 15, "3": 45, "4": 12}, "Ti": {"5": 8, "6": 23, "7": 5}}, "structure_before_relaxing_made_from_the_r2scan_host": {"lattice_angstrom": [[10.582, -0.169, -0.152], [-0.168, 10.951, 0.12], [-0.153, 0.122, 10.548]], "positions_angstrom": {"O1": [-0.01, 3.15, 8.22], "O2": [9.37, 5.27, 8.88], "O3": [4.66, -0.02, 1.69], "O4": [3.52, 3.83, 6.7], "O5": [1.16, 2.45, 2.52], "O6": [7.96, 3.39, 7.78], "O7": [9.93, 7.89, 6.51], "O8": [0.43, 7.26, 8.75], "O9": [1.83, 9.92, 9.15], "O10": [1.32, 9.81, 6.56], "O11": [4.61, 10.17, 10.16], "O12": [5.74, 5.97, 4.16], "O13": [5.62, 3.78, 8.56], "O14": [8.03, 3.57, 0.27], "O15": [0.67, 0.61, 4.63], "O16": [9.16, 1.46, 3.09], "O17": [7.42, 1.65, 5.21], "O18": [1.47, 5.74, 0.22], "O19": [4.72, 2.76, 0.78], "O20": [10.18, -0.33, 0.87], "O21": [1.76, 2.77, 5.14], "O22": [5.36, 8.09, 8.54], "O23": [0.26, 4.29, 3.61], "O24": [9.64, 9.71, 8.53], "O25": [5.68, 10.99, 4.35], "O26": [4.63, 3.5, 3.89], "O27": [6.1, 4.71, 1.46], "O28": [6.47, 1.17, 0.17], "O29": [2.71, 4.11, 1.88], "O30": [10.23, 8.82, 3.35], "O31": [8.55, 1.42, 9.38], "O32": [7.33, 10.29, 2.22], "O33": [3.77, 10.02, 7.43], "O34": [6.11, 7.77, 0.71], "O35": [7.59, 6.44, 2.45], "O36": [2.42, 8.8, 2.45], "O37": [0.41, 1.0, 9.59], "O38": [1.6, 11.02, 2.26], "O39": [7.51, 7.66, 5.13], "O40": [1.88, 4.78, 8.23], "O41": [8.64, 7.13, 0.03], "O42": [3.81, 5.35, 9.89], "O43": [2.73, 7.62, 7.74], "O44": [9.64, 6.5, 4.27], "O45": [8.19, 5.31, 6.35], "O46": [0.36, 5.3, 6.32], "O47": [4.0, 1.53, 8.75], "O48": [7.36, 9.68, 10.12], "O49": [9.75, 5.23, 1.09], "O50": [1.84, 1.57, 7.21], "O51": [6.51, 9.68, 6.74], "O52": [2.88, 5.04, 4.55], "O53": [3.11, 10.13, 4.9], "O54": [6.7, 5.86, 9.69], "O55": [5.56, 5.92, 6.8], "O56": [6.58, 1.99, 2.82], "O57": [8.51, 10.13, 4.84], "O58": [3.34, 1.38, 3.77], "O59": [4.65, 8.32, 5.73], "O60": [1.79, 7.45, 5.09], "O61": [7.66, 7.31, 7.89], "O62": [5.93, 3.48, 5.94], "O63": [0.57, 8.12, 0.8], "O64": [5.29, 8.68, 2.81], "O65": [2.96, 7.82, 10.3], "O66": [0.15, 3.09, 0.41], "O67": [2.66, 1.29, 0.13], "O68": [7.97, 4.11, 4.16], "O69": [9.87, 2.75, 5.64], "O70": [4.68, 1.25, 6.09], "O71": [1.31, 6.26, 2.64], "O72": [4.0, 6.35, 1.9], "Ti73": [6.78, 5.05, 8.0], "Ti74": [7.83, 5.43, 0.76], "Ti75": [6.95, 7.91, 9.56], "Ti76": [10.16, 6.58, 10.28], "Ti77": [2.37, 7.3, 1.41], "Ti78": [5.65, 1.98, 4.56], "Ti79": [6.58, 2.72, 1.18], "Ti80": [0.74, 4.36, 1.75], "Ti81": [4.63, 4.91, 5.28], "Ti82": [11.09, 9.3, 1.92], "Ti83": [7.84, 5.87, 4.22], "Ti84": [0.95, 1.36, 0.87], "Ti85": [4.27, 4.63, 0.94], "Ti86": [-0.04, 2.32, 4.13], "Ti87": [3.79, 9.01, 8.99], "Ti88": [0.86, 6.01, 4.39], "Ti89": [5.02, 10.27, 5.98], "Ti90": [7.78, 0.33, 3.63], "Ti91": [4.69, 2.73, 7.41], "Ti92": [8.13, 3.26, 5.85], "Ti93": [9.2, 3.14, 9.23], "Ti94": [3.24, 10.59, 3.04], "Ti95": [9.7, 6.07, 7.18], "Ti96": [6.29, 7.83, 6.63], "Ti97": [2.78, 3.29, 3.62], "Ti98": [9.21, 8.47, 4.88], "Ti99": [4.68, 1.02, -0.04], "Ti100": [2.35, 6.23, 9.11], "Ti101": [1.21, 3.59, 6.98], "Ti102": [0.48, 9.05, 8.02], "Ti103": [9.09, -0.21, 9.76], "Ti104": [2.06, 0.79, 8.9], "Ti105": [2.75, 8.54, 6.1], "Ti106": [5.65, 6.99, 2.47], "Ti107": [5.99, 9.63, 1.24], "S108": [2.17, 0.76, 5.47]}}, "gap_in_hse06_ev": 4.19, "gap_in_r2scan_ev": 2.93, "levels": [{"charges": "+2/+1", "above_valence_edge_in_hse06_ev": 3.43, "below_conduction_edge_in_hse06_ev": 0.75, "above_valence_edge_in_r2scan_ev": 2.79, "notes_on_hse06": ["Here a carrier lies mainly on the film's atoms beyond the defect's first neighbours at charge +1, in a trap that the film has anyway or that the defect made."]}, {"charges": "+1/0", "above_valence_edge_in_hse06_ev": 2.6, "below_conduction_edge_in_hse06_ev": 1.59, "above_valence_edge_in_r2scan_ev": 1.53, "notes_on_hse06": ["Here a carrier lies mainly on the film's atoms beyond the defect's first neighbours at charge +1, in a trap that the film has anyway or that the defect made."]}, {"charges": "0/−1", "above_valence_edge_in_hse06_ev": 3.43, "below_conduction_edge_in_hse06_ev": 0.75, "above_valence_edge_in_r2scan_ev": 3.13, "notes_on_hse06": ["Here a carrier lies mainly on the film's atoms beyond the defect's first neighbours at charge −1, in a trap that the film has anyway or that the defect made."]}, {"charges": "+2/0", "above_valence_edge_in_hse06_ev": 3.02, "below_conduction_edge_in_hse06_ev": 1.17, "above_valence_edge_in_r2scan_ev": 2.16}], "vertical_levels": [{"from_charge": "0", "to_charge": "+1", "above_valence_edge_in_hse06_ev": 0.09, "below_conduction_edge_in_hse06_ev": 4.1}], "states_in_hse06": [{"charge": "+2", "unpaired_electrons": 0, "lowest_of_the_charges_tried_at_fermi_levels": "below 3.02 eV", "formation_energy_in_r2scan_ev": 1.88, "correction_included_in_hse06_ev": -0.05, "bonds_of_the_added_S": "O at 1.44, O at 1.44, O at 1.48, O at 1.51 Å", "unpaired_electrons_tried_in_either_method": [0], "starts": {"HSE06": 1, "r²SCAN": 13}, "largest_force_ev_per_angstrom": 0.033, "relaxed_positions_of_atoms_that_moved_over_0.15_angstrom": {"O1": [1.37, 2.65, 7.8], "O2": [9.25, 5.2, 8.99], "O3": [4.67, -0.11, 1.54], "O4": [3.66, 3.9, 6.86], "O6": [8.2, 3.31, 7.79], "O7": [10.06, 7.61, 6.55], "O8": [0.32, 7.34, 8.93], "O9": [1.72, 10.01, 8.75], "O10": [0.5, 9.88, 6.17], "O11": [4.48, 10.25, 9.98], "O13": [5.92, 3.83, 8.55], "O15": [0.91, 0.71, 4.5], "O21": [1.86, 3.19, 4.88], "O23": [-0.03, 4.3, 3.4], "O25": [5.37, 10.84, 4.36], "O26": [4.51, 3.61, 4.1], "O27": [6.1, 4.54, 1.46], "O28": [6.4, 1.04, 0.14], "O30": [10.33, 9.04, 3.42], "O34": [6.04, 8.11, 0.85], "O38": [1.75, 11.03, 2.13], "O39": [7.65, 7.69, 5.25], "O40": [1.27, 5.19, 8.08], "O41": [8.57, 7.16, 0.16], "O42": [3.63, 5.21, 9.78], "O44": [9.56, 6.73, 4.04], "O45": [8.51, 5.3, 6.52], "O46": [0.47, 5.23, 5.92], "O47": [3.97, 1.63, 8.61], "O50": [2.17, 0.72, 6.54], "O51": [6.62, 9.7, 6.88], "O52": [3.37, 5.9, 5.46], "O53": [2.55, 10.11, 4.92], "O54": [6.66, 5.91, 9.85], "O55": [5.95, 5.9, 6.82], "O58": [3.75, 1.33, 3.57], "O59": [4.8, 8.32, 5.77], "O60": [1.56, 7.57, 4.93], "O61": [7.65, 7.31, 8.06], "O63": [0.54, 8.05, 0.98], "O64": [4.85, 8.67, 3.14], "O65": [2.8, 7.82, 10.23], "O67": [2.62, 1.26, -0.1], "O68": [7.95, 4.28, 4.3], "O70": [5.04, 1.27, 6.25], "O71": [1.49, 6.06, 2.66], "O72": [4.08, 6.37, 1.75], "Ti73": [7.2, 5.15, 8.1], "Ti76": [10.07, 6.64, 10.42], "Ti81": [4.98, 5.02, 5.4], "Ti82": [11.23, 9.37, 1.98], "Ti83": [7.79, 6.01, 4.2], "Ti86": [-0.01, 2.55, 4.09], "Ti88": [0.62, 6.15, 4.3], "Ti89": [5.12, 10.32, 6.18], "Ti90": [7.91, 0.42, 3.69], "Ti91": [4.95, 2.8, 7.49], "Ti93": [9.07, 3.17, 9.56], "Ti94": [3.76, 10.31, 3.11], "Ti95": [10.11, 5.87, 7.28], "Ti96": [6.47, 7.88, 6.7], "Ti97": [2.94, 2.88, 3.42], "Ti98": [9.42, 8.56, 4.95], "Ti99": [4.54, 0.99, -0.22], "Ti101": [1.8, 3.93, 6.69], "Ti104": [1.91, 1.06, 8.6], "Ti105": [3.08, 7.58, 5.91], "Ti106": [5.53, 7.23, 2.49], "Ti107": [6.26, 10.02, 0.91], "S108": [1.64, -0.08, 5.47]}}, {"charge": "+1", "unpaired_electrons": 1, "carriers": "some trapped elsewhere in the film", "formation_energy_in_r2scan_ev": 4.67, "correction_included_in_hse06_ev": -0.03, "bonds_of_the_added_S": "O at 1.44, O at 1.44, O at 1.48, O at 1.51 Å", "atoms_with_most_spin": [{"atom": "Ti94", "spin": 0.86, "from_the_added_atom_angstrom": 3.4, "bonds": "O at 1.87, O at 2.03, O at 2.08, O at 2.15, O at 2.15, O at 2.20, O at 2.51 Å"}], "other_minima": [{"uncorrected_energy_over_this_in_hse06_ev": 0.26, "unpaired_electrons": 1}, {"uncorrected_energy_over_this_in_hse06_ev": 1.08, "unpaired_electrons": 1, "carriers": "on or beside the defect"}], "unpaired_electrons_tried_in_either_method": [1], "starts": {"HSE06": 3, "r²SCAN": 23}, "largest_force_ev_per_angstrom": 0.039, "relaxed_positions_of_atoms_that_moved_over_0.15_angstrom": {"O1": [1.32, 2.6, 7.81], "O2": [9.28, 5.2, 9.0], "O3": [4.65, -0.12, 1.36], "O4": [3.59, 3.94, 6.85], "O6": [8.19, 3.33, 7.81], "O7": [10.07, 7.63, 6.56], "O8": [0.34, 7.34, 8.92], "O9": [1.74, 9.99, 8.72], "O10": [0.48, 9.91, 6.2], "O11": [4.48, 10.26, 9.75], "O12": [5.84, 6.1, 4.1], "O13": [5.88, 3.83, 8.52], "O15": [0.88, 0.75, 4.53], "O21": [1.87, 3.2, 4.88], "O23": [-0.03, 4.31, 3.4], "O26": [4.49, 3.65, 4.09], "O30": [10.35, 9.05, 3.43], "O33": [3.69, 9.61, 7.11], "O34": [6.07, 7.97, 0.74], "O38": [1.74, 11.01, 2.12], "O39": [7.7, 7.69, 5.23], "O40": [1.23, 5.13, 8.14], "O42": [3.64, 5.18, 9.78], "O43": [2.69, 7.41, 7.72], "O44": [9.62, 6.73, 4.05], "O45": [8.55, 5.3, 6.52], "O46": [0.53, 5.26, 5.94], "O47": [3.92, 1.66, 8.59], "O50": [2.21, 0.7, 6.54], "O51": [6.6, 9.72, 6.91], "O52": [3.5, 6.08, 5.47], "O53": [2.49, 10.11, 4.89], "O55": [5.99, 5.91, 6.78], "O58": [3.79, 1.33, 3.61], "O59": [4.96, 8.32, 5.58], "O60": [1.62, 7.62, 5.0], "O63": [0.55, 8.06, 0.96], "O64": [5.1, 8.81, 2.83], "O65": [2.83, 7.81, 10.21], "O67": [2.63, 1.28, -0.09], "O68": [7.96, 4.29, 4.3], "O70": [5.01, 1.24, 6.27], "O71": [1.51, 6.07, 2.68], "O72": [4.07, 6.36, 1.76], "Ti73": [7.19, 5.16, 8.08], "Ti76": [10.08, 6.62, 10.41], "Ti81": [4.97, 5.08, 5.35], "Ti83": [7.83, 6.02, 4.17], "Ti86": [-0.05, 2.55, 4.06], "Ti87": [3.69, 8.96, 8.83], "Ti88": [0.7, 6.21, 4.33], "Ti89": [5.16, 10.3, 6.12], "Ti91": [4.89, 2.82, 7.47], "Ti93": [9.08, 3.18, 9.56], "Ti94": [3.56, 10.37, 3.04], "Ti95": [10.12, 5.88, 7.29], "Ti96": [6.5, 7.87, 6.66], "Ti97": [2.94, 2.87, 3.44], "Ti98": [9.44, 8.56, 4.96], "Ti99": [4.6, 0.97, -0.22], "Ti101": [1.75, 3.89, 6.7], "Ti104": [1.92, 1.06, 8.63], "Ti105": [3.15, 7.81, 5.98], "Ti106": [5.58, 7.21, 2.43], "Ti107": [6.11, 9.89, 1.11], "S108": [1.62, -0.06, 5.48]}}, {"charge": "0", "unpaired_electrons": 0, "carriers": "on or beside the defect", "lowest_of_the_charges_tried_at_fermi_levels": "above 3.02 eV and below 3.43 eV", "formation_energy_in_r2scan_ev": 6.2, "bonds_of_the_added_S": "O at 1.50, O at 1.50, O at 1.60 Å", "unpaired_electrons_tried_in_either_method": [0, 2], "starts": {"HSE06": 1, "r²SCAN": 36}, "largest_force_ev_per_angstrom": 0.012, "relaxed_positions_of_atoms_that_moved_over_0.15_angstrom": {"O1": [1.43, 2.67, 7.85], "O2": [9.32, 5.18, 9.01], "O3": [4.63, -0.18, 1.54], "O4": [3.64, 3.98, 6.85], "O6": [8.21, 3.3, 7.83], "O7": [10.08, 7.56, 6.58], "O8": [0.36, 7.31, 8.92], "O9": [1.73, 9.95, 8.79], "O10": [0.29, 9.84, 6.22], "O11": [4.46, 10.19, 9.9], "O12": [5.86, 6.06, 4.12], "O13": [5.88, 3.76, 8.53], "O15": [0.7, 0.79, 4.63], "O21": [1.88, 3.21, 4.91], "O23": [0.01, 4.35, 3.4], "O26": [4.49, 3.65, 4.14], "O28": [6.37, 1.02, 0.19], "O30": [10.25, 9.0, 3.36], "O33": [3.68, 9.65, 7.13], "O39": [7.74, 7.7, 5.27], "O40": [1.25, 5.15, 8.12], "O42": [3.64, 5.2, 9.75], "O43": [2.7, 7.47, 7.67], "O44": [9.62, 6.72, 4.08], "O45": [8.52, 5.29, 6.52], "O46": [0.54, 5.27, 5.93], "O47": [3.94, 1.6, 8.63], "O50": [1.98, 0.6, 6.64], "O52": [3.44, 6.14, 5.4], "O53": [3.37, 9.71, 4.7], "O55": [5.95, 5.9, 6.83], "O58": [3.73, 1.31, 3.57], "O59": [5.0, 8.17, 5.64], "O60": [1.55, 7.7, 4.95], "O61": [7.7, 7.32, 8.04], "O63": [0.53, 8.04, 0.93], "O65": [2.85, 7.81, 10.19], "O67": [2.62, 1.19, -0.01], "O68": [7.99, 4.29, 4.29], "O70": [4.93, 1.23, 6.18], "O71": [1.5, 6.09, 2.67], "Ti73": [7.16, 5.15, 8.06], "Ti81": [4.89, 5.13, 5.41], "Ti86": [-0.1, 2.54, 4.0], "Ti87": [3.68, 8.97, 8.8], "Ti88": [0.72, 6.23, 4.34], "Ti91": [4.9, 2.78, 7.46], "Ti93": [9.06, 3.15, 9.55], "Ti94": [3.32, 10.44, 3.06], "Ti95": [10.13, 5.85, 7.3], "Ti96": [6.5, 7.96, 6.7], "Ti97": [2.94, 2.89, 3.47], "Ti98": [9.46, 8.56, 4.98], "Ti99": [4.59, 0.9, -0.18], "Ti101": [1.79, 3.92, 6.69], "Ti104": [1.94, 1.05, 8.62], "Ti105": [3.13, 7.99, 5.87], "Ti107": [6.06, 9.76, 1.22], "S108": [0.58, 0.48, 6.09]}}, {"charge": "−1", "unpaired_electrons": 1, "carriers": "some trapped elsewhere in the film", "lowest_of_the_charges_tried_at_fermi_levels": "above 3.43 eV", "formation_energy_in_r2scan_ev": 9.33, "correction_included_in_hse06_ev": 0.08, "bonds_of_the_added_S": "O at 1.50, O at 1.50, O at 1.59 Å", "atoms_with_most_spin": [{"atom": "Ti93", "spin": 0.85, "from_the_added_atom_angstrom": 5.0, "bonds": "O at 1.95, O at 1.96, O at 1.98, O at 2.01, O at 2.19 Å"}], "other_minima": [{"uncorrected_energy_over_this_in_hse06_ev": 0.73, "unpaired_electrons": 1, "carriers": "on or beside the defect"}], "unpaired_electrons_tried_in_either_method": [1], "starts": {"HSE06": 2, "r²SCAN": 36}, "largest_force_ev_per_angstrom": 0.024, "relaxed_positions_of_atoms_that_moved_over_0.15_angstrom": {"O1": [1.42, 2.68, 7.86], "O3": [4.63, -0.2, 1.55], "O4": [3.65, 3.99, 6.86], "O6": [8.18, 3.34, 7.78], "O7": [10.07, 7.59, 6.58], "O8": [0.38, 7.34, 8.92], "O9": [1.71, 9.98, 8.8], "O10": [0.29, 9.86, 6.21], "O11": [4.45, 10.19, 9.9], "O12": [5.87, 6.06, 4.13], "O13": [5.89, 3.75, 8.53], "O14": [7.99, 3.49, 0.41], "O15": [0.7, 0.81, 4.64], "O19": [4.66, 2.73, 0.63], "O21": [1.88, 3.22, 4.92], "O23": [0.0, 4.36, 3.4], "O26": [4.48, 3.66, 4.15], "O28": [6.35, 1.02, 0.22], "O30": [10.25, 9.01, 3.35], "O31": [8.46, 1.32, 9.47], "O33": [3.67, 9.66, 7.13], "O39": [7.73, 7.72, 5.27], "O40": [1.24, 5.17, 8.13], "O42": [3.64, 5.21, 9.74], "O43": [2.71, 7.48, 7.67], "O44": [9.62, 6.73, 4.08], "O45": [8.53, 5.32, 6.47], "O46": [0.55, 5.28, 5.93], "O47": [3.93, 1.6, 8.64], "O50": [1.98, 0.62, 6.65], "O52": [3.44, 6.14, 5.41], "O53": [3.38, 9.71, 4.7], "O55": [5.96, 5.89, 6.83], "O58": [3.74, 1.33, 3.59], "O59": [5.0, 8.17, 5.65], "O60": [1.55, 7.71, 4.96], "O61": [7.69, 7.32, 8.04], "O65": [2.85, 7.82, 10.19], "O67": [2.61, 1.17, 0.01], "O68": [7.98, 4.28, 4.27], "O70": [4.94, 1.22, 6.19], "O71": [1.5, 6.12, 2.67], "Ti73": [7.2, 5.15, 8.06], "Ti81": [4.89, 5.14, 5.43], "Ti86": [-0.1, 2.56, 4.02], "Ti87": [3.69, 8.97, 8.8], "Ti88": [0.72, 6.24, 4.34], "Ti91": [4.9, 2.78, 7.47], "Ti93": [9.1, 3.16, 9.51], "Ti94": [3.31, 10.45, 3.07], "Ti95": [10.13, 5.88, 7.29], "Ti96": [6.5, 7.96, 6.71], "Ti97": [2.93, 2.9, 3.48], "Ti98": [9.45, 8.57, 4.98], "Ti99": [4.58, 0.9, -0.17], "Ti101": [1.8, 3.94, 6.71], "Ti102": [0.33, 9.01, 8.05], "Ti104": [1.92, 1.05, 8.65], "Ti105": [3.13, 7.99, 5.87], "S108": [0.59, 0.5, 6.1]}}]}